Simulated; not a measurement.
{"formula": "CuCdAlS3", "space_group": "Cm", "property": "second-order optical susceptibility", "method": {"name": "r²SCAN perturbation theory to third order, for the electrons at low frequency with the ions held", "program": "The DFT code, with our own scripts for the figures over directions", "known_error": "In our tests on CdTe, ZnGeP₂, GaAs and ZnO, whose gaps in r²SCAN are under 1.5 eV, the largest entries were 1.2, 1.2, 1.35 and 3.2 times those measured with infrared light (ZnO's by Zu et al., arXiv:2304.14532), and a smaller entry was far rougher."}, "notes": ["The response has local fields but no excitons, and keeps r²SCAN's own gap, which is about 1.1 eV on its k-mesh, though a mesh can miss the band edges.", "d is half of χ⁽²⁾, in Voigt's notation with x along a, y along b and z normal to both. Symmetry, and Kleinman's at low frequency, gives the entries that aren't listed, and all change sign in the inverted crystal.", "A powder's d is Kurtz and Perry's root mean square over orientations, which ignores phase matching. The largest d is a size, without its sign.", "Copper's filled 3d levels lie too high in r²SCAN, which often makes the gap far too narrow, so the electrons' response may be several times too large.", "The remaining notes are on the crystal's structure and ground state.", "r²SCAN puts Cu's and Ag's filled d levels too high, so such a compound's gap is typically 0.6 to 1.1 eV too narrow, and can close."], "structure": {"cell": {"a": 12.811, "b": 3.834, "c": 5.531, "beta": 115.36}, "sites": [["Cu", "2a", 0, 0, 0], ["Cd", "2a", 0.331, 0, 0.3161], ["Al", "2a", 0.6573, 0, 0.632], ["S", "2a", 0.1497, 0, 0.8632], ["S", "2a", 0.5083, 0, 0.2315], ["S", "2a", 0.8283, 0, 0.6111]], "relaxed_in": "r²SCAN", "starting_structure": "a calculated one, made by putting other elements into a structure from the Materials Project or the Crystallography Open Database and relaxing it with the learned potential PET-OMat"}, "values": {"powder_d_pm_per_V": 18.4, "largest_d_with_pump_and_harmonic_polarised_alike_pm_per_V": 29.7, "light_polarised_for_that_d": "at θ = 47° from z and φ = 91° from x", "d_pm_per_V": {"d32": -21.6, "d33": -19.1, "d11": 12.8, "d31": 10.8, "d12": 1.12, "d13": -0.16}, "refractive_indices_for_light_polarised": {"along b": 2.43, "along a": 2.463, "at θ = 0° from z and φ = 180° from x": 2.496}, "miller_ratio_pm_per_V": 0.142}, "ground_state": {"method": "r²SCAN", "program": "dft", "energy_above_hull_meV_per_atom": 28, "magnetic_order": "none"}, "notes_on_the_results": {"notes": ["Miller's ratio is the powder's d over the cube of the mean linear susceptibility. The run bounds its own numerical error at 0.01 pm/V in an entry of d."]}, "run_times": {"this_property": ["r²SCAN DFPT Raman tensors and χ⁽²⁾ with their ground state (6 atoms, 144 k-points, 1,960-point k-mesh for the density and further k-points of its own for the field's response): 6.0 min on 16 vCPUs (AMD EPYC)."]}}